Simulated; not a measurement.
{"formula": "Ti3Rh2Pt", "space_group": "Cmmm", "property": "magnetic moments under pressure", "method": {"name": "r²SCAN, from cells of slightly less and more volume with the shape and atoms relaxed, at 0 K", "program": "dft", "known_error": "In our tests of r²SCAN on three strongly magnetic metals, the net moment's fall with pressure was within 12% of the measured one in two of them, but three times too small in YFe₂, and in 29 crystals whose d ln m/d ln V was 1 or more, another meta-GGA found no magnetic order in half, and typically differed by a factor of two in the rest."}, "notes": ["The values leave out spin–orbit coupling."], "caution": "The crystal's structure or ground state is in some doubt; see the notes after the results.", "structure": {"cell": {"a": 4.081, "b": 12.215, "c": 3.601}, "sites": [["Ti", "2a", 0, 0, 0], ["Ti", "4i", 0, 0.3312, 0], ["Rh", "4j", 0, 0.166, 0.5], ["Pt", "2c", 0.5, 0, 0.5]], "relaxed_in": "r²SCAN", "starting_structure": "a calculated one from the Alexandria database"}, "values": {"log_moment_slope_with_log_volume": 1.18, "hydrostatic_bulk_modulus_GPa": 205}, "ground_state": {"method": "r²SCAN", "program": "dft", "energy_above_hull_meV_per_atom": 28, "magnetic_order": "antiferromagnetic"}, "notes_on_the_results": {"notes": ["With 2% less and more volume (steps of 0.02 in ln V), and the shape and atoms relaxed, in the same magnetic order, the pressure changes by +4.29 and −3.92 GPa, which is a bulk modulus of 205 GPa. Each 1% of volume changes a by 0.35%, b by 0.35% and c by 0.30%.", "The integral of the spin density's size, which is 0.28 μB per atom, changes by −2.29% when squeezed and by +2.44% when stretched, so d ln m/d ln V is 1.18.", "The remaining notes are on the crystal's structure and ground state.", "DFT often gives a metal weak moments that the real one lacks, so this one's may not be real."]}, "run_times": {"this_property": ["r²SCAN relaxation in a fixed cell, 8 runs (12 atoms, 480 k-points, spin-polarised): from 15 s (1 step) to 89 s (4 steps) on 16 vCPUs, summing to 5.9 min."]}}